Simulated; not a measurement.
{"formula": "SnTa(PO4)3", "space_group": "R3c", "property": "band gap", "method": {"name": "HSE06, without phonons or spin–orbit coupling, but for the values that name the coupling", "program": "dft"}, "notes": ["The change that spin–orbit coupling makes to the gap is from HSE06 made self-consistent with it.", "Coordinates of k are in the reciprocal axes of the conventional cell."], "values": {"band_gap_eV": 5.56, "gap_type": "indirect", "valence_top_at": "Γ", "conduction_bottom_at": "zone-boundary point k = (0, 0.5, 1)", "least_direct_gap_eV": 5.61, "least_direct_gap_at": "Γ", "band_gap_with_spin_orbit_eV": 5.5, "gap_type_with_spin_orbit": "direct, or nearly so", "least_direct_gap_with_spin_orbit_eV": 5.5}, "structure": {"cell": {"a": 8.667, "c": 22.494}, "sites": [["Sn", "6a", 0, 0, -0.0002], ["Ta", "6a", 0, 0, 0.212], ["P", "18b", 0.002, 0.2861, 0.1046], ["O", "18b", 0.0377, 0.2012, 0.7609], ["O", "18b", 0.0401, 0.2094, 0.0498], ["O", "18b", 0.1566, 0.4716, 0.1138], ["O", "18b", 0.1674, 0.4683, 0.826]], "relaxed_in": "r²SCAN", "starting_structure": "a calculated one from the Materials Project"}, "ground_state": {"method": "r²SCAN", "program": "dft", "energy_above_hull_meV_per_atom": 0, "band_gap_eV": 4.39, "band_gap_with_spin_orbit_eV": 4.32, "magnetic_order": "none"}, "notes_on_the_results": {"on_the_method": {"known_error": "In our tests on 35 oxides of early transition metals to which it gave over 4 eV, HSE06's gap was always wider than the measured one, mostly an edge of absorption, by 1.0 eV on average."}}, "run_times": {"this_property": ["HSE06 single point with band energies (34 atoms, 16 k-points, bands at 2 k-points): 49 s on 16 vCPUs (AMD EPYC).", "HSE06 single point (34 atoms, 2×2×2 k-mesh): 17 s on 16 vCPUs (AMD EPYC).", "HSE06+SOC single point (34 atoms, 2×2×2 k-mesh): 99 s on 16 vCPUs (AMD EPYC).", "Together these used 44 vCPU-minutes."]}}